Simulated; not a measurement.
{"conductor": "Ir (fcc)", "boundary": "Σ5 (310)[001] symmetric tilt boundary", "disorientation_deg": 36.9, "guest": "Si", "series": ["The resistance that guests add to the Σ5 (310)[001] symmetric tilt boundary of Ir (fcc)", "The resistance that Si adds to conductors' grain boundaries"], "method": "Landauer transmission at zero bias between two semi-infinite perfect crystals, from plane-wave PAW DFT in our DFT code, in r²SCAN, PBEsol, LAK (the meta-GGA of Lebeda, Aschebrock and Kümmel) and PBEsol+SOC (with spin–orbit coupling), all on one structure. The junction's potential comes from a slab of 329 atoms, with about 15 Å or more of each crystal, k-points that span 38 Å or more, a Gaussian smearing of 0.1 eV and no search for lower electronic states. Each crystal's potential comes from a bulk run of its own. The plane waves fade out smoothly around 570 eV in r²SCAN, 330 eV in PBEsol, 570 eV in LAK and 330 eV in PBEsol+SOC. The conductance per area, G, is averaged over the electrons' energies at 300 K, with the atoms at rest, and is summed over 110 inequivalent k-points in r²SCAN, which the program refined. With G₁ and G₂ the perfect crystals' ballistic conductances, the specific resistance is 1/G − (1/G₁ + 1/G₂)/2, a formula that takes the arriving electrons' directions to be randomised. 1 fΩ m² is 10⁻¹⁵ Ω m². Those sizes and methods are of the cell with 1.07 guests per nm². The clean boundary has the same cutoffs, in its own repeat.", "structure_found_by": "The clean boundary is flat, ordered and at 0 K. 1,660 trials on interatomic potentials, ranked by the learned potential PET-MAD, proposed its forms. r²SCAN relaxed the best in a periodic bicrystal, whose boundaries are about 14 Å apart, and this is the lowest that ended soundly, or the simplest that ties with it. It was then set between two perfect crystals at r²SCAN's lattice, which were held at the offset of that bicrystal's grains, and r²SCAN relaxed the 20 Å between them again, in a slab with about 7 Å or more of each. At 1.07 guests per nm², a learned potential proposed the guest's sites, r²SCAN relaxed 8 of them, and the lowest sound one was taken. Every cell was relaxed as a bicrystal with guests at one of its two boundaries, whose grains could part and slide, and then between perfect crystals as the clean one was. The guests are an ordered array, and not a random one. The dilute guest had no moment over 0.1 μB, so no cell has spin.", "tests": "On 15 ordered grain boundaries in 11 conductors, 25 Å of each crystal in the slab changed the resistance by at most 0.5%. Relaxing a region about 10 Å thicker around each of those boundaries changed its resistance by at most 2%. As a second code, SIESTA with TBtrans repeated 200 of our smaller ordered boundaries in PBEsol, on the same structures and by the same formula. Of those, 95 had a guest, and 183 were drawn at random. It gave no result on 2 more. Our DFT code's whole resistance differed from SIESTA's by a median 1.3%, and by at most 20%. In seven null tests, in which the guest was the host's own atom in a shaken supercell, the resistance came within 1.5% of the clean boundary's, and our margin for a real change is twice that. Without the refined run, what the guests add in the main method moved by a median 0.2% of the clean boundary's resistance, and by at most 3%, in 51 cells of 19 cases. A null test at copper's coherent twin was then 3.6% off, so without that run the margin is 7% at a boundary that reflects under a tenth.", "lab_check": "We found no usable measurement of what a known amount of an impurity adds to a boundary's resistance. On elemental metals' clean boundaries this method missed its lab check, as in earlier studies, since real polycrystals resisted up to several times as much.", "the_dilute_site": {"about": "In r²SCAN, PBEsol and RPBE, on r²SCAN's structures, scaled to each method's lattice, at a fixed length and at 0 K. A negative energy favours the boundary over the guest's lowest site in the bulk. In 20 tests, twice the area moved such an energy by about 0.04 eV on average (3 to 6% of the mean size), and by 0.2 eV at most. The lab check above isn't of these energies.", "sort": "an added atom", "distance_from_the_boundary's_plane_A": 0.77, "segregation_energy_eV": {"r²SCAN": -0.91, "PBEsol": -0.86, "RPBE": -0.89}}, "by_coverage": [{"guests_per_nm2": 1.07, "guests'_spacing_along_their_rows_and_between_those_A": [9.8, 9.5], "doubts": ["Some of these results are doubtful; see the notes after them."], "results": {"r²SCAN": {"specific_resistance_fOhm_m2": 0.766, "conductance_per_fOhm_m2": 0.7965, "perfect_crystal's_ballistic_conductance_per_fOhm_m2": 2.04, "percent_of_channels_reflected": 61.0, "program's_estimate_of_the_k_sum's_error_in_the_conductance_percent": 0.8}, "PBEsol": {"specific_resistance_fOhm_m2": 0.754, "conductance_per_fOhm_m2": 0.8065, "perfect_crystal's_ballistic_conductance_per_fOhm_m2": 2.06, "percent_of_channels_reflected": 60.8, "program's_estimate_of_the_k_sum's_error_in_the_conductance_percent": 0.9}, "LAK": {"specific_resistance_fOhm_m2": 0.803, "conductance_per_fOhm_m2": 0.7695, "perfect_crystal's_ballistic_conductance_per_fOhm_m2": 2.01, "percent_of_channels_reflected": 61.8, "program's_estimate_of_the_k_sum's_error_in_the_conductance_percent": 0.7}, "PBEsol+SOC": {"specific_resistance_fOhm_m2": 0.777, "conductance_per_fOhm_m2": 0.7755, "perfect_crystal's_ballistic_conductance_per_fOhm_m2": 1.95, "percent_of_channels_reflected": 60.3, "program's_estimate_of_the_k_sum's_error_in_the_conductance_percent": 0.9}}, "clean_boundary's_specific_resistance_fOhm_m2": {"r²SCAN": 0.789, "PBEsol": 0.784, "LAK": 0.82, "PBEsol+SOC": 0.826}, "added_resistance_fOhm_m2": {"r²SCAN": -0.023, "PBEsol": -0.03, "LAK": -0.017, "PBEsol+SOC": -0.049}, "added_as_percent_of_the_clean": {"r²SCAN": -3, "PBEsol": -4, "LAK": -2, "PBEsol+SOC": -6}, "agreement": "The change is within our margin of 3% in some of the methods.", "in_r²SCAN": {"guest's_neighbours_within_1.25_times_its_shortest_bonds_A": {"Ir": [2.34, 2.34, 2.38, 2.42, 2.49, 2.49, 2.55, 2.88]}, "widening_over_the_clean_boundary_A": 0.09, "grains'_slide_from_the_start_A": 0.07, "largest_change_in_a_distance_under_3.5_A_from_the_start_A": 0.06, "guest's_Bader_charge_e": 1.74}, "notes_on_the_results": {"doubts": ["In r²SCAN and PBEsol and LAK and PBEsol+SOC this cell or the clean one lacks the second, refined self-consistent run, so their difference is less sure.", "In the transmission's longer slab r²SCAN leaves a force of 0.12 eV/Å on a relaxed atom."]}}], "the_boundary": {"about": "In r²SCAN, for the clean boundary in the periodic bicrystal. A bond joins atoms within 3.28 Å. An atom is disturbed if its neighbours lie, as a root mean square, over a tenth of the shortest bond from their places in either grain.", "lattice_constants_A": [3.845, 3.845, 3.845], "energy_J_m2": 1.66, "excess_volume_A3_per_A2": 0.41, "repeat's_area_A2": 23.4, "the_boundary's_plane_is": "a glide plane", "disturbed_atoms_per_nm2": 34.2, "net_bonds_missing_per_nm2": 25.7, "shortest_distances_A": {"bicrystal": {"Ir–Ir": 2.5}, "bulk": {"Ir–Ir": 2.72}}}, "structure_at_1.07_guests_per_nm2": {"guest's_place_among_the_atoms_between_counted_from_0": 59, "repeat_in_the_plane_A": [[7.69, 6.0794, 0.0], [-7.69, 6.0794, 0.0]], "lower_crystal": {"fills_the_heights_below_A": 3.849, "vectors_A": [[-3.845, 0.0, 0.0], [0.0, -6.0794, 0.0], [1.9225, -1.8238, 0.6079]], "atoms_A": [["Ir", 0.96, 6.68, 7.193]]}, "atoms_between_A": [["Ir", -0.963, 9.718, 4.157], ["Ir", -0.963, 3.638, 4.157], ["Ir", 2.882, 3.64, 4.164], ["Ir", 2.882, 9.717, 4.159], ["Ir", 0.959, 7.899, 4.749], ["Ir", 0.962, 1.82, 4.755], ["Ir", -2.887, 7.9, 4.755], ["Ir", 4.805, 7.899, 4.749], ["Ir", 2.882, 6.069, 5.38], ["Ir", -4.808, 6.072, 5.373], ["Ir", -0.967, 6.072, 5.371], ["Ir", 6.731, 6.072, 5.371], ["Ir", 4.807, 4.249, 5.978], ["Ir", -2.886, 4.248, 5.972], ["Ir", 0.957, 4.249, 5.978], ["Ir", 0.96, 10.328, 5.972], ["Ir", -0.969, 8.499, 6.589], ["Ir", -0.957, 2.42, 6.589], ["Ir", 2.882, 2.412, 6.6], ["Ir", 2.882, 8.495, 6.584], ["Ir", -2.888, 6.686, 7.184], ["Ir", -6.728, 6.686, 7.184], ["Ir", 0.942, 6.694, 7.182], ["Ir", 4.823, 6.694, 7.182], ["Ir", 2.882, 4.861, 7.783], ["Ir", -0.959, 10.927, 7.803], ["Ir", -0.966, 4.848, 7.803], ["Ir", -4.808, 4.855, 7.806], ["Ir", 0.974, 9.112, 8.405], ["Ir", -2.899, 3.033, 8.405], ["Ir", -2.896, 9.117, 8.438], ["Ir", 0.97, 3.037, 8.438], ["Ir", 2.882, 7.29, 9.004], ["Ir", -0.97, 7.292, 9.013], ["Ir", -0.956, 1.212, 9.013], ["Ir", -4.808, 7.299, 9.059], ["Ir", 4.801, 5.471, 9.578], ["Ir", 0.963, 5.471, 9.578], ["Ir", -6.715, 5.477, 9.606], ["Ir", -2.901, 5.477, 9.606], ["Ir", -0.935, 9.722, 10.204], ["Ir", -0.991, 3.643, 10.204], ["Ir", 2.882, 9.725, 10.242], ["Ir", 2.882, 3.656, 10.249], ["Ir", 0.968, 7.874, 10.868], ["Ir", 4.796, 7.874, 10.868], ["Ir", -2.895, 7.892, 10.888], ["Ir", 0.969, 1.813, 10.888], ["Ir", -0.967, 6.106, 11.428], ["Ir", 6.732, 6.106, 11.428], ["Ir", 2.882, 6.11, 11.463], ["Ir", -4.808, 6.106, 11.487], ["Ir", 4.924, 4.266, 11.95], ["Ir", 0.84, 4.266, 11.95], ["Ir", 0.954, 10.302, 11.964], ["Ir", -2.879, 4.222, 11.964], ["Ir", -0.968, 8.516, 12.685], ["Ir", -0.958, 2.437, 12.685], ["Ir", 2.882, 8.542, 12.701], ["Si", 2.882, 4.146, 13.086], ["Ir", -2.775, 6.479, 13.227], ["Ir", -6.841, 6.479, 13.227], ["Ir", 0.929, 6.621, 13.233], ["Ir", 4.835, 6.621, 13.233], ["Ir", -4.808, 7.943, 13.884], ["Ir", 0.957, 9.681, 14.413], ["Ir", -2.883, 3.602, 14.413], ["Ir", -2.778, 9.729, 14.44], ["Ir", 0.852, 3.649, 14.44], ["Ir", 2.882, 5.625, 14.951], ["Ir", -4.808, 5.469, 14.945], ["Ir", 6.734, 5.561, 14.991], ["Ir", -0.97, 5.561, 14.991], ["Ir", -2.88, 7.373, 15.619], ["Ir", 0.954, 1.294, 15.619], ["Ir", 0.961, 7.359, 15.667], ["Ir", 4.803, 7.359, 15.667], ["Ir", 2.882, 9.19, 16.179], ["Ir", -0.942, 9.205, 16.209], ["Ir", -0.983, 3.126, 16.209], ["Ir", 2.882, 3.157, 16.213], ["Ir", 0.966, 11.003, 16.771], ["Ir", -2.892, 4.923, 16.771], ["Ir", 4.803, 4.941, 16.805], ["Ir", 0.962, 4.941, 16.805], ["Ir", -0.966, 6.774, 17.397], ["Ir", 6.731, 6.774, 17.397], ["Ir", -4.808, 6.774, 17.403], ["Ir", 2.882, 6.78, 17.446], ["Ir", -2.889, 8.593, 18.043], ["Ir", 0.963, 2.514, 18.043], ["Ir", 0.964, 8.59, 18.05], ["Ir", -2.89, 2.511, 18.05], ["Ir", -4.808, 4.324, 18.624], ["Ir", -0.961, 10.411, 18.632], ["Ir", -0.965, 4.332, 18.632], ["Ir", 2.882, 4.327, 18.646], ["Ir", -2.888, 6.154, 19.213], ["Ir", -6.727, 6.154, 19.213], ["Ir", 0.97, 6.153, 19.242], ["Ir", 4.794, 6.153, 19.242], ["Ir", -0.965, 7.97, 19.838], ["Ir", -0.96, 1.891, 19.838], ["Ir", -4.808, 7.97, 19.843], ["Ir", 2.882, 7.98, 19.866], ["Ir", -2.884, 9.806, 20.466], ["Ir", 0.959, 3.726, 20.466], ["Ir", 0.957, 9.808, 20.466], ["Ir", -2.882, 3.729, 20.466], ["Ir", 2.882, 5.547, 21.075], ["Ir", -4.808, 5.534, 21.05], ["Ir", 6.729, 5.539, 21.052], ["Ir", -0.965, 5.539, 21.052], ["Ir", 0.954, 7.373, 21.678], ["Ir", 0.96, 1.287, 21.669], ["Ir", 4.81, 7.373, 21.678], ["Ir", -2.886, 7.367, 21.669], ["Ir", -0.964, 9.194, 22.277], ["Ir", -0.962, 3.115, 22.277], ["Ir", 2.882, 9.191, 22.275], ["Ir", 2.882, 3.109, 22.272], ["Ir", 4.804, 4.941, 22.892], ["Ir", -2.886, 4.94, 22.894], ["Ir", 0.96, 11.019, 22.894], ["Ir", 0.961, 4.941, 22.892], ["Ir", 2.882, 6.762, 23.495], ["Ir", -4.808, 6.76, 23.486], ["Ir", 6.729, 6.761, 23.487], ["Ir", -0.965, 6.761, 23.487]], "upper_crystal": {"fills_the_heights_above_A": 23.799, "vectors_A": [[3.845, 0.0, 0.0], [0.0, 6.0794, 0.0], [-1.9225, 1.8238, 0.6079]], "atoms_A": [["Ir", -2.885, 9.803, 20.455]]}}, "run_times": ["r²SCAN relaxation between two leads, in our DFT code (56 atoms): 14 s on one H200.", "r²SCAN relaxation of a bicrystal and its third vector, in our DFT code, 2 runs (176 to 177 atoms): 140 to 359 s each on 32 vCPUs (AMD EPYC, AMD EPYC 9755).", "r²SCAN relaxation between two leads, in our DFT code (225 atoms): 30 s on one H100.", "r²SCAN transmission in our DFT code (329 atoms): 480 s on one H100.", "PBEsol transmission in our DFT code (329 atoms): 302 s on one H100.", "LAK transmission in our DFT code (329 atoms): 476 s on one H100.", "PBEsol+SOC transmission in our DFT code, 2 runs (82 to 329 atoms): 127 to 2,204 s each on one H100.", "r²SCAN transmission in our DFT code (82 atoms): 663 s on 32 vCPUs (AMD EPYC 9755).", "PBEsol transmission in our DFT code (82 atoms): 243 s on 32 vCPUs (AMD EPYC).", "LAK transmission in our DFT code (82 atoms): 2,037 s on 32 vCPUs (Intel Xeon)."]}